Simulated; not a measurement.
{"formula": "VZn", "space_group": "P4/mmm", "property": "orbital make-up of the electronic states", "method": {"name": "r²SCAN, with Löwdin's projections of the states", "program": "our DFT code", "known_error": "In our tests on 61 crystals, our DFT code and VASP agreed within 0.05 eV on a centre and 1 point on a share nine times in ten, but another choice of orbitals often changes a share by 10 to 60% of itself, and typically moves a centre by 0.1 eV, or by 0.3 for an early metal's d and 0.7 for a metal's p."}, "notes": ["Our DFT code projects the states on free atoms' orbitals, made orthogonal by Löwdin's method, and our own script averages over energy, so counts and shares are approximate.", "A shell's centre is the mean energy of the middle 80% of its filled states, over all its element's atoms, and its marks are the means around their 10% and 90% points. Its count includes its share of the bonds, so a formally empty shell has one too.", "In our tests against measurement (in arXiv:1505.05245 and arXiv:2007.11150), r²SCAN put the d states of Zn and Cd 1.6 to 3.2 eV too high.", "Energies are from the Fermi level, and states are counted down to −17 eV. A shell may have gaps between its marks, so its centre is a mean and needn't be a level. Weight in a distant band can pull a mark far out, and the centre too.", "Densities of states are of both spins, and are converged to about 5%, except beside narrow peaks and in dips. Those at the Fermi level are averaged over about 0.1 eV, so beside a steep edge they take in its tail.", "The rest of the states lies in shells that aren't named, such as most elements' outer s, or in no orbital, as between the atoms. Most metals' empty p shells aren't projected on, so their neighbours' counts and shares take in part of that weight.", "The remaining notes are on the crystal's structure and ground state.", "r²SCAN can give a metal moments that are too large, or that the real one lacks, and can choose the wrong order.", "r²SCAN's large moments on V made several metals' volumes over 5% too large in our tests."], "structure": {"cell": {"a": 2.596, "c": 4.101}, "sites": [["V", "1a", 0, 0, 0], ["Zn", "1d", 0.5, 0.5, 0.5]], "relaxed_in": "r²SCAN", "starting_structure": "a calculated one from the Open Quantum Materials Database"}, "values": {"filled_shells": {"V 3d": {"electrons_per_atom": 4.2, "centre_eV": -1.36, "lower_mark_eV": -3.5, "upper_mark_eV": -0.4}, "Zn 3d": {"electrons_per_atom": 9.9, "centre_eV": -7.18, "lower_mark_eV": -7.7, "upper_mark_eV": -6.7}}, "states_at_the_fermi_level_per_eV_per_atom": 0.49, "mean_states_per_eV_per_atom_in_ranges_from_the_fermi_level": {"−1.5 to 0 eV": 1.06, "−0.3 to 0 eV": 0.51, "0 to 0.3 eV": 0.37, "0 to 1.5 eV": 0.37}, "shares_at_the_fermi_level_percent": {"V 3d": 84, "Zn 3d": 2, "the rest": 14}, "states_at_the_fermi_level_per_eV_per_atom_of_its_element": {"V 3d": 0.82, "Zn 3d": 0.016}}, "ground_state": {"method": "r²SCAN", "program": "our DFT code", "energy_above_hull_meV_per_atom": 0, "magnetic_order": "antiferromagnetic"}, "notes_on_the_results": {"notes": ["Within 1.5 eV of the Fermi level the density of states, per eV and atom and averaged over about 0.1 eV, is highest (1.52) at −1.00 eV. It stays above half of that from −1.78 to −0.38 eV, which reaches beyond those 1.5 eV. Within 1.5 eV of the Fermi level it is lowest (0.24) at +1.05 eV.", "The remaining notes are on the crystal's structure and ground state.", "The crystal's relaxation began in space group Cmmm with 2 atoms in the primitive cell, and ended within 0.03 Å of the higher symmetry of space group P4/mmm."]}, "run_times": {"this_property": ["Our DFT code, r²SCAN single point with density of states (4 atoms, 11×11×11 k-mesh, 20×20×20 k-mesh for the density of states, spin-polarised): 22 s on 16 vCPUs (Intel Xeon)."]}}